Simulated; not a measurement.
{"formula": "La4PTe3", "space_group": "Cmmm", "property": "relaxed structure and formation energy", "method": {"name": "r²SCAN+rVV10", "program": "dft"}, "notes": ["A learned potential took the relaxation's first steps, and DFT finished it. No distortion of lower symmetry was looked for, except any that an order of spins or orbitals brings, so the crystal may be unstable against one.", "The values with spin–orbit coupling rest on a further run, with no atom moved. All the others leave it out.", "The hull is built from a list of measured and predicted phases of these elements, in the same method. Most of those were relaxed by a learned potential and then loosely by DFT, which in a few left the potential's cell as it was.", "The states at the Fermi level are averaged over about 0.1 eV.", "A label such as La1 counts that element's sites, in the structure's order.", "The formation energy is relative to double hcp La, black P (measured enthalpies usually start from red P or else from white P, which lies higher) and trigonal Te.", "Our list of phases has no other structure of this formula, so none was compared."], "structure": {"cell": {"a": 9.12, "b": 12.735, "c": 4.442}, "sites": [["La", "4g", 0.2788, 0, 0], ["La", "4j", 0, 0.267, 0.5], ["P", "2c", 0.5, 0, 0.5], ["Te", "2d", 0, 0, 0.5], ["Te", "4e", 0.25, 0.25, 0]], "relaxed_in": "r²SCAN+rVV10", "before_relaxation": {"source": "a calculated one from the Alexandria database", "space_group": "Cmmm", "cell": {"a": 9.139, "b": 12.769, "c": 4.453}, "sites": [["La", "4g", 0.2787, 0, 0], ["La", "4j", 0, 0.2671, 0.5], ["P", "2c", 0.5, 0, 0.5], ["Te", "2d", 0, 0, 0.5], ["Te", "4e", 0.25, 0.25, 0]]}}, "values": {"formation_energy_eV_per_atom": -1.875, "energy_above_hull_meV_per_atom": 6, "cohesive_energy_eV_per_atom": 5.37, "band_gap_eV": 0.0, "states_at_fermi_level_per_eV_per_atom": 0.48, "unenhanced_sommerfeld_coefficient_mJ_per_K2_per_mol_of_atoms": 1.13, "density_g_per_cm3": 6.24, "volume_Å3_per_atom": 32.24, "magnetic_order": "none", "formation_energy_with_spin_orbit_eV_per_atom": -1.871, "band_gap_with_spin_orbit_eV": 0.0, "states_at_fermi_level_with_spin_orbit_per_eV_per_atom": 0.48, "dimensions_of_bonding": 3, "is_polar": false, "nearest_neighbours_Å": {"La–P": 2.97, "La–Te": 3.19}, "neighbours": {"La1": "2 P at 3.00 Å, 4 Te (2 at 3.19 and 2 at 3.38 Å) and 1 La at 4.03 Å [LaP₂Te₄ octahedron, angles 82 to 95°]", "La2": "1 P at 2.97 Å and 5 Te (4 at 3.19 and 1 at 3.40 Å) [LaPTe₅ octahedron, angles 86 to 94°]", "P": "6 La (2 at 2.97 and 4 at 3.00 Å)", "Te1": "6 La (4 at 3.38 and 2 at 3.40 Å)", "Te2": "6 La at 3.19 Å"}, "lowest_mixture_of_other_formulas": [{"formula": "La6PTe5", "space_group": "C2/m", "share_of_atoms": 0.75, "formation_energy_eV_per_atom": -1.871, "structure_is_from": "Alexandria"}, {"formula": "La2PTe", "space_group": "R-3m", "share_of_atoms": 0.25, "formation_energy_eV_per_atom": -1.913, "structure_is_from": "Alexandria"}], "energy_above_that_mixture_meV_per_atom": 6}, "notes_on_the_results": {"notes": ["Through its 2 P and 4 Te, La1 shares edges with 12 La, and corners with 6 La (La–P/Te–La 180°). Through its 1 P and 5 Te, La2 shares edges with 12 La, and corners with 6 La (La–P/Te–La 180°).", "The relaxed crystal is itself among the listed phases, one from Alexandria.", "No lower state came from starting with parallel spins."], "on_the_method": {"known_error": "On compounds with a large volume per atom in our tests, it missed measured formation enthalpies by 0.06 eV per atom and volumes by 1.7% on average. Its competing phases and elements may have used any of our builds. Put on one zero, their energies agreed within 0.13 meV per atom in nine of ten, but about one magnetic run in fifty ended in another state."}}, "run_times": {"relaxation_and_ground_state": ["The learned potential PET-MAD, first guess at the structure, which DFT may not use (8 atoms): 11 s on 4 vCPUs (AMD EPYC).", "r²SCAN+rVV10 single point, 5 runs (8 atoms): from 9 s (120 k-points, light settings) to 25 s (336 k-points) on 4 vCPUs (AMD EPYC), summing to 86 s.", "r²SCAN+rVV10 relaxation (8 atoms, 144 k-points, 4 steps): 11 s on 16 vCPUs (AMD EPYC).", "r²SCAN+rVV10 single point with band energies (8 atoms, 180 k-points, bands at 166 k-points): 15 s on 16 vCPUs (AMD EPYC).", "r²SCAN+rVV10 single point with density of states (8 atoms, 105 k-points, 840-point k-mesh for the density of states): 9 s on 16 vCPUs (AMD EPYC).", "r²SCAN+rVV10+SOC single point with density of states (8 atoms, 105 k-points, 840-point k-mesh for the density of states): 40 s on 16 vCPUs (AMD EPYC).", "Together these used 26 vCPU-minutes."]}}